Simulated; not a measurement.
{"material": "amorphous Zn₆₂Sn₃₈ oxide", "family": "amorphous oxide semiconductors", "design": {"base": "Sn", "second": "Zn", "second_percent": 62, "third": null, "third_percent": 0, "fourth": null, "fourth_percent": 0}, "nominal_atomic_percent": {"O": 57.98, "Sn": 15.97, "Zn": 26.05}, "method": "One cell of this glass, which learned potentials quenched from the melt and DFT then relaxed. One cell's values scatter about the glass's. Springs kept the hot anions from pairing. So fast a quench leaves more disorder than a real glass has, and the composition may really crystallise or unmix. VASP then calculated the cells in r²SCAN+rVV10 at one k-point, without spin. A cell counts as relaxed if no force is over 0.15 eV/Å. A learned potential proposes how the ions follow a strain or a field, and directions in which it slides are pinned. That can leave one cell's modulus a fifth too high. The moduli are Voigt's averages, an upper bound. Neighbours are counted within 1.32 times the cation's usual distance to its three nearest anions, and their means are over the cations. The mean bond length averages each kind of bond's median. The formation energy is from the elements' crystals and molecules, whose runs had their own cutoff and k-meshes, with no correction. The electrons' responses are plain r²SCAN's. ε∞ is from our DFT code, by perturbation theory on a 3×3×3 mesh, with the cells as VASP had relaxed them. The ions' part of κ is VASP's, with Born charges from a finite field at one k-point. The spectrum is VASP's, of independent electrons on a 3×3×3 mesh, with the empty bands raised by HSE06's shift. Tauc's line is fitted where α is 30,000 to 200,000 per cm, and no gap is given where it ends well below the cells' lowest transitions. The index is at 633 nm, from our DFT code's ε∞, with that spectrum's dispersion.", "check_against_measurements": {"summary": "Against measurements on dense films and bulk glasses of oxides and oxynitrides, this method's mean error, and its root-mean-square error in a change, were: density 1% low and 5% (45 cases); Young's modulus 18% low and 21% (29 cases); index 1% high and 3% (34 cases); dielectric constant κ 3% low and 37% (76 cases); Tauc gap 13% low and 23% (31 cases, and 1 with no value). Over amorphous materials of all sorts, they were 1% high and 2% for 50 bond lengths, and 1% high and 13% for 53 coordination numbers. No formation energy or thermal conductivity was compared. Those cases had ε∞ from VASP's finite field at one k-point, so the index and κ with our DFT code's ε∞ haven't been compared with measurements.", "properties": {"density": {"bar": "met", "least_change_taken_as_resolved": "12%"}, "Young's modulus": {"bar": "missed, with an error in a change of 21% (23% among films), against a bar of 11% and 64% for predicting no change", "least_change_taken_as_resolved": "26%"}, "refractive index": {"bar": "missed, with an error in a change of 4.1% among films, against a bar of 3.5% and 19% for predicting no change", "least_change_taken_as_resolved": "7%"}, "dielectric constant κ": {"bar": "missed, with an error in a change of 37% (45% among films), against a bar of 15% and 90% for predicting no change", "least_change_taken_as_resolved": "57%"}, "mean bond length": {"bar": "missed, with an error in a change of 2.7% among films, against a bar of 2% and 22% for predicting no change", "least_change_taken_as_resolved": "4%"}, "mean coordination number": {"bar": "missed, with an error in a change of 13% (15% among films), against a bar of 10% and 69% for predicting no change", "least_change_taken_as_resolved": "17%"}}}, "atoms_in_the_cell": {"O": 58, "Sn": 16, "Zn": 26}, "density_g_per_cm3": 6.224, "youngs_modulus_gpa": 110.83, "mean_coordination": 4.929, "mean_bond_length_angstrom": 2.023, "formation_energy_ev_per_atom": -1.659, "static_dielectric_constant": 15.859, "refractive_index": 2.171, "bulk_modulus_gpa": 113.463, "shear_modulus_gpa": 41.441, "electronic_dielectric_constant": 4.4, "hse06_gap_between_levels_at_gamma_ev": 2.032, "failures": [], "structure_from_the_learned_potential": {"cubic_cell_side_angstrom": 10.678, "positions_angstrom": {"O": [[0.686, 6.341, 10.188], [2.229, 8.524, 6.465], [0.67, 0.226, 5.608], [5.214, 1.467, 1.249], [2.392, 5.57, 7.443], [10.304, 9.643, 3.08], [9.187, 0.334, 7.976], [5.973, 10.446, 6.968], [5.923, 1.913, 8.993], [7.623, 6.97, 0.837], [4.138, 7.858, 4.873], [7.928, 1.389, 1.247], [9.573, 4.662, 1.34], [6.219, 4.981, 8.42], [4.745, 3.405, 3.16], [2.115, 9.056, 3.376], [2.994, 7.805, 9.1], [7.491, 9.667, 2.198], [5.13, 8.591, 1.81], [2.315, 1.312, 2.02], [5.898, 6.23, 3.404], [4.678, 0.002, 4.312], [10.304, 1.76, 2.29], [8.111, 8.176, 8.281], [10.221, 5.344, 7.43], [8.666, 3.085, 6.583], [9.256, 2.55, 9.656], [4.659, 5.452, 6.143], [1.084, 3.77, 9.765], [8.718, 5.733, 9.619], [8.721, 6.74, 3.18], [6.022, 2.983, 5.71], [8.193, 0.604, 4.614], [0.567, 6.919, 2.006], [4.93, 9.759, 9.87], [7.534, 10.15, 9.831], [9.686, 8.792, 5.773], [2.634, 2.299, 4.519], [6.935, 8.429, 4.592], [2.414, 9.412, 0.563], [0.912, 6.93, 4.88], [2.892, 5.147, 4.311], [3.635, 4.673, 9.636], [7.651, 6.055, 6.001], [7.876, 3.283, 3.242], [3.45, 6.376, 1.164], [9.961, 8.661, 0.386], [5.911, 4.334, 0.763], [3.164, 2.019, 9.71], [0.848, 0.104, 9.465], [0.198, 8.38, 8.296], [0.981, 2.656, 7.251], [1.789, 4.246, 1.999], [5.559, 7.219, 9.782], [5.294, 7.844, 7.19], [0.069, 4.012, 4.181], [3.157, 0.036, 7.506], [3.712, 2.763, 6.901]], "Sn": [[0.807, 9.012, 4.934], [0.916, 8.857, 1.752], [5.884, 6.876, 5.393], [1.937, 9.345, 8.387], [9.672, 6.551, 0.712], [9.425, 9.425, 9.239], [6.777, 5.639, 10.208], [1.236, 2.637, 3.081], [2.511, 3.518, 8.344], [4.155, 3.687, 5.065], [8.889, 0.353, 2.694], [4.012, 8.116, 0.171], [2.08, 5.147, 0.272], [6.972, 7.759, 2.576], [6.294, 8.986, 8.533], [2.739, 6.581, 5.701]], "Zn": [[5.585, 1.748, 7.085], [2.135, 1.346, 6.181], [10.601, 1.621, 8.519], [0.879, 6.519, 8.263], [1.107, 5.621, 3.393], [6.448, 2.806, 2.108], [4.477, 6.1, 8.258], [7.766, 1.415, 9.211], [7.84, 2.565, 4.945], [4.884, 2.91, 10.447], [4.319, 0.669, 9.01], [9.25, 2.823, 0.948], [4.029, 9.105, 3.315], [4.611, 5.21, 2.341], [10.393, 3.88, 6.118], [9.949, 4.271, 9.096], [4.079, 1.363, 2.892], [6.493, 10.316, 4.93], [9.411, 0.031, 6.091], [2.06, 0.872, 0.212], [8.831, 7.391, 4.945], [8.944, 4.808, 3.207], [4.184, 9.496, 6.194], [8.691, 6.49, 7.642], [7.153, 4.237, 6.948], [6.401, 10.641, 0.816]]}}, "structure_relaxed_by_dft": {"cubic_cell_side_angstrom": 10.65, "positions_angstrom": {"O": [[0.685, 6.357, 10.152], [2.225, 8.508, 6.444], [0.668, 0.242, 5.577], [5.184, 1.456, 1.233], [2.356, 5.536, 7.394], [10.27, 9.617, 3.069], [9.147, 0.34, 7.95], [5.959, 10.404, 6.95], [5.895, 1.917, 8.968], [7.605, 6.965, 0.836], [4.137, 7.832, 4.862], [7.898, 1.397, 1.228], [9.59, 4.661, 1.346], [6.225, 4.976, 8.396], [4.74, 3.379, 3.156], [2.112, 9.036, 3.371], [3.001, 7.769, 9.068], [7.456, 9.647, 2.196], [5.114, 8.552, 1.816], [2.301, 1.262, 2.033], [5.89, 6.196, 3.4], [4.661, 0.005, 4.322], [10.279, 1.747, 2.268], [8.091, 8.153, 8.257], [10.172, 5.325, 7.39], [8.656, 3.035, 6.579], [9.226, 2.546, 9.629], [4.643, 5.424, 6.135], [1.066, 3.777, 9.735], [8.7, 5.722, 9.604], [8.722, 6.739, 3.159], [6.016, 2.963, 5.691], [8.169, 0.61, 4.588], [0.592, 6.902, 1.989], [4.915, 9.729, 9.854], [7.513, 10.118, 9.811], [9.655, 8.782, 5.771], [2.622, 2.304, 4.523], [6.925, 8.399, 4.589], [2.412, 9.382, 0.543], [0.895, 6.907, 4.862], [2.922, 5.156, 4.259], [3.623, 4.686, 9.601], [7.64, 6.011, 5.97], [7.86, 3.289, 3.222], [3.432, 6.365, 1.165], [9.931, 8.658, 0.39], [5.898, 4.318, 0.767], [3.138, 2.033, 9.697], [0.824, 0.1, 9.444], [0.198, 8.362, 8.264], [0.984, 2.651, 7.227], [1.831, 4.206, 1.989], [5.558, 7.204, 9.769], [5.288, 7.803, 7.176], [0.075, 3.993, 4.165], [3.15, 0.039, 7.507], [3.714, 2.748, 6.893]], "Sn": [[0.796, 8.993, 4.921], [0.919, 8.846, 1.744], [5.876, 6.842, 5.385], [1.937, 9.313, 8.375], [9.648, 6.549, 0.715], [9.401, 9.408, 9.211], [6.762, 5.622, 10.192], [1.235, 2.612, 3.073], [2.502, 3.52, 8.319], [4.151, 3.67, 5.058], [8.857, 0.354, 2.674], [4.006, 8.088, 0.174], [2.059, 5.146, 0.271], [6.955, 7.736, 2.576], [6.277, 8.958, 8.515], [2.729, 6.569, 5.678]], "Zn": [[5.563, 1.727, 7.062], [2.142, 1.335, 6.177], [10.563, 1.625, 8.482], [0.853, 6.495, 8.222], [1.11, 5.598, 3.371], [6.428, 2.804, 2.096], [4.469, 6.094, 8.237], [7.734, 1.418, 9.186], [7.826, 2.568, 4.923], [4.858, 2.922, 10.425], [4.302, 0.677, 9.025], [9.227, 2.832, 0.937], [4.02, 9.074, 3.311], [4.535, 5.207, 2.385], [10.372, 3.862, 6.095], [9.906, 4.258, 9.055], [4.074, 1.353, 2.886], [6.488, 10.285, 4.913], [9.379, 0.056, 6.07], [2.038, 0.878, 0.215], [8.823, 7.365, 4.942], [8.932, 4.807, 3.208], [4.175, 9.484, 6.172], [8.636, 6.458, 7.624], [7.15, 4.192, 6.946], [6.371, 10.611, 0.805]]}}, "run_times": ["r²SCAN response to a field in our DFT code, 4 runs (100 atoms): 29 to 33 s each on one H100."]}